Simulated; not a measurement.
{"formula": "NiTi6N3", "space_group": "P2_1/m", "property": "optical response and colour of a metal", "method": {"name": "r²SCAN", "program": "dft", "known_error": "In our tests on 21 metals, its reflectance near 633 nm missed the measured one by 4 percentage points in the median, but by 19 to 28 in copper, TiN and AuAl₂, and in an earlier test by 38 in VN."}, "notes": ["The spectrum is that of independent particles, without local fields or spin–orbit coupling. The free electrons' damping isn't calculated, but taken as 0.1 eV. The transitions between bands are smeared by 0.1 eV, and their lifetimes, which would smooth peaks and dips, are left out.", "A reflectance is a flat surface's at normal incidence, and the colour is that of its mirror reflection in daylight. They and ε are means over polarisations. The film is free-standing and has that mean ε, and the sunlight is AM1.5G. The sphere is far smaller than the wavelength, and a value for a range is a mean over photon energy.", "The lowest plasmon is taken as the first energy at which ε₁ rises through zero with an ε₂ under 2, or under 5 if that zero is sharp. The strongest peak of energy loss can lie far higher. Over 8 eV ε₁ often grazes zero, so the plasmon can be many eV wide, and another zero could have counted. Its energy hasn't been tested against measurement."], "values": {"unscreened_plasma_energy_of_free_electrons_eV": 2.28, "least_unscreened_plasma_energy_over_polarisations_eV": 1.56, "polarisation_of_plasmon_and_onset": "in the direction in which the crystal conducts best", "lowest_plasmon_eV": 14.74, "interband_onset_eV": null, "reflectance_percent": {"450 nm": 48, "550 nm": 51, "633 nm": 52, "650 nm": 52}, "permittivity_at_633_nm": {"ε1": 2.0, "ε2": 20}, "interband_ε2": {"0.5 eV": 61, "0.75 eV": 50, "1 eV": 41, "1.25 eV": 30, "1.5 eV": 24, "2 eV": 20, "3 eV": 14, "5 eV": 8.3}, "colour_CIELAB": {"L*": 77, "a*": 0, "b*": 3, "C*": 3}, "sunlight_absorbed_by_an_opaque_piece_percent": 44, "daylight_through_a_10_nm_film_percent": 25, "width_of_hyperbolic_range_eV": 0.0, "absorption_of_a_small_sphere_in_water_um2_per_um3": {"400 to 700 nm": 15, "700 to 1350 nm": 5.3}, "mean_interband_ε2_from_800_to_2500_nm": 40}, "structure": {"cell": {"a": 9.023, "b": 2.999, "c": 9.484, "beta": 110.47}, "sites": [["Ni", "2e", 0.1282, 0.25, 0.3889], ["Ti", "2e", 0.035, 0.25, 0.8714], ["Ti", "2e", 0.2704, 0.25, 0.1624], ["Ti", "2e", 0.4315, 0.25, 0.7213], ["Ti", "2e", 0.6455, 0.25, 0.5615], ["Ti", "2e", 0.659, 0.25, 0.063], ["Ti", "2e", 0.863, 0.25, 0.3706], ["N", "2e", 0.2281, 0.25, 0.7816], ["N", "2e", 0.4639, 0.25, 0.3582], ["N", "2e", 0.8521, 0.25, 0.9796]], "relaxed_in": "r²SCAN", "starting_structure": "a calculated one from the Alexandria database"}, "ground_state": {"method": "r²SCAN", "program": "dft", "energy_above_hull_meV_per_atom": 72, "magnetic_order": "none"}, "notes_on_the_results": {"notes": ["The free electrons' plasma energy is 2.28 eV (3.0 along b, 2.1 at 11° from c and 1.6 at 32° from a). The plasmon is given for light polarised in the direction in which the crystal conducts best. That polarisation's ε₁ first rises through zero at 0.51 eV, but with an ε₂ of 60 that is too damped to count as a plasmon. The lowest zero that is sharp, or has little loss, is the plasmon at 14.74 eV.", "For light polarised in the direction in which the crystal conducts best, the ε₂ of the transitions between bands is already over 1 at 0.3 eV, the lowest energy that is looked at, so no onset is given. A clear window, in which it stays under 1 just above the plasmon, is looked for only where the plasmon lies under 5 eV.", "At 633 nm, depending on the polarisation, the reflectance runs from 50 to 54%, a contrast of 4 points.", "The absorption of a small sphere of it in water has no strong, clear peak between 0.5 and 5 eV, but rises to 53 μm² per μm³ by 5 eV. The sphere's plasmon needs ε₁ near −3.5 and a small ε₂.", "From 4.12 eV to 5.76 eV, ε₁ is negative for one polarisation and positive for another, and that is the widest of several such stretches. But to count as hyperbolic it has to be larger in size than ε₂ in both, and no such range is 0.05 eV wide. Within that stretch it comes nearest at 4.76 eV, where ε is −1.5 + 9.0i perpendicular to the bc plane and 1.8 + 8.5i along b."]}, "run_times": {"this_property": ["r²SCAN single point with independent-particle optics (20 atoms, 240 k-points, 120-point k-mesh for the optics, 256 bands, k·p interpolation between the k-points): 2.0 min on 16 vCPUs (Intel Xeon)."]}}